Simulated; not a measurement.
{"formula": "NaCaAsO4", "space_group": "Pnma", "property": "refractive index and optical absorption", "method": {"name": "r²SCAN by independent particles, moved to HSE06's gap, without excitons, local fields, phonons or spin–orbit coupling", "program": "dft", "known_error": "In our tests on 54 crystals with direct gaps over 1.2 eV, it missed the refractive index measured below the gap by 3% on average, while Abbe numbers were about a quarter too high, and absorption near the edge was often only half the measured."}, "notes": ["The remaining notes are on the crystal's structure and ground state.", "The gap in r²SCAN is typically 20 to 30% too narrow, by our tests."], "caution": "The crystal's structure or ground state is in some doubt; see the notes after the results.", "structure": {"cell": {"a": 11.475, "b": 6.64, "c": 5.22}, "sites": [["Na", "4a", 0, 0, 0], ["Ca", "4c", 0.2198, 0.25, 0.4934], ["As", "4c", 0.4028, 0.25, 0.9307], ["O", "4c", 0.0399, 0.25, 0.6868], ["O", "4c", 0.397, 0.25, 0.2522], ["O", "8d", 0.1673, 0.5503, 0.2943]], "relaxed_in": "r²SCAN", "starting_structure": "a measured one from the Crystallography Open Database"}, "values": {"refractive_index_at_long_wavelengths": 1.64, "electronic_permittivity": 2.68, "refractive_index_at_589_nm": 1.65, "refractive_index_at_589_nm_by_polarisation": {"along a": 1.66, "along b": 1.64, "along c": 1.67}, "birefringence_at_long_wavelengths": 0.027, "birefringence_at_589_nm": 0.028, "abbe_number": 55, "onset_of_direct_absorption_at_1_per_μm_eV": 6.16, "onset_above_band_gap_eV": 0.45, "onset_of_direct_absorption_at_10_per_μm_eV": 6.76, "direct_absorption_at_589_nm_per_μm": 0, "efficiency_of_an_ideal_solar_cell_0.5_μm_thick_by_direct_absorption_percent": 0.0}, "ground_state": {"method": "r²SCAN", "program": "dft", "energy_above_hull_meV_per_atom": 0, "magnetic_order": "none"}, "notes_on_the_results": {"notes": ["Every transition is moved up by 1.19 eV, which makes the least direct gap 5.71 eV, as in HSE06. That is also its band gap.", "The transition across r²SCAN's least direct gap, at Γ, is forbidden or nearly so: its Kane energy 2|p|²/m is under 0.01 eV. The first transition at that point whose mean Kane energy is 1 eV or more lies 0.62 eV higher.", "Direct absorption that is under 1 per μm, but can still matter in a thick piece, begins at the least direct gap of 5.71 eV.", "Some polarisation reaches 1 per μm at 6.07 eV, and at 6.43 eV all of them do, a spread of 0.35 eV. By axis, it is first reached at 6.31 eV along a, 6.07 eV along b and 6.43 eV along c.", "Up to 13 eV, the mean ε₂, smoothed, has peaks of 2.6 at 9.1 eV, 3.4 at 10.5 eV and 3.3 at 11.6 eV.", "The onsets share the error of HSE06's gap. In our tests on crystals other than halides to which it gave 4 to 6 eV, HSE06 missed 14 measured band gaps by 0.4 eV on average, nearly always too narrow, and 28 edges of absorption by as much, either way.", "The remaining notes are on the crystal's structure and ground state.", "Learned potentials relaxed some other structures of this formula and put them higher, and DFT didn't calculate them, so one may still be lower."]}, "run_times": {"this_property": ["HSE06 single point with band energies (28 atoms, 18 k-points, bands at 7 k-points): 36 s on 16 vCPUs (AMD EPYC).", "r²SCAN single point with independent-particle optics, 2 runs (28 atoms, 48 k-points): 32 s (1 k-point for the optics, 74 empty bands) and 15 min (105 empty bands) on 4 vCPUs (AMD EPYC).", "Together these used 72 vCPU-minutes."]}}